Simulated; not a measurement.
{"material": "NiB on SiGe(001)", "family": "metallic compounds on silicon and germanium", "design": {"semiconductor": "SiGe", "face": "(001)", "contact": "NiB"}, "name": "NiB on SiGe(001)", "semiconductor": "SiGe", "semiconductor_face": "(001)", "contact": "NiB", "contact_structure": "relaxed from COD 9008947", "contact_space_group": "Cmcm", "spin": "none, so any magnetic order is left out", "terminating_element": null, "segregated_element": null, "method": "Periodic cells of alternating semiconductor and contact, each with two interfaces and its own orientation of the contact, which takes the strain. The learned potential PET-MAD chose each cell's endings and arrangement. Our DFT code then relaxed all but the semiconductor's middle in r²SCAN (PAW, 480 eV). A barrier joins r²SCAN's Fermi level to the bulk's HSE06 band edges through the electrostatic potential in that middle, with spin–orbit coupling in the valence edge. It and the interface energy are means of the cell's two interfaces. The interface energy is against the bulk semiconductor and the strained contact, whose strain energy is the learned potential's, at the chemical potentials given, which are in the middle of any range that is left free, and against the pure element for any added atoms. That with no reservoir has each cell at the potentials that favour it least, of those that the two crystals allow. A relaxation has settled once its forces are under 0.12 eV/Å and the next step promises under 0.03 eV, or once they are under 0.35 eV/Å and two steps have gained under 0.03 eV.", "check_against_measurements": {"summary": "This method failed its comparison with measurements on such contacts. Against published barriers of 12 compound contacts on Si and Ge, half of them sputtered nitrides and most with one reading, it was 0.30 eV off (root mean square). The difference between two contacts was 0.36 eV off, which is worse than the 0.26 eV of predicting none, and had the right sign in only 7 of 18 pairs that differ by 0.2 eV or more. Three of the nitrides, including the worst miss, had an amorphous layer at the interface, which the calculation lacks, but it fails without them too. SiGe and interface energies are unchecked. So these values are this method's, and aren't known to be a real contact's.", "properties": {}}, "notes": ["every interface is clean and at 0 K; the search lets the outer 3 to 4 Å of each crystal mix, which for a reactive metal can take up most or all of the contact, as that may be only 11 Å thick", "the search is short and can miss the lowest arrangement, and the barriers have no image lowering or band bending", "the k-mesh is shifted to leave out the zone's centre, so states at a band's very edge aren't sampled; a negative barrier means that the Fermi level lies in the band, and its size is rough", "VASP supplied the band edges' small steps from the k-mesh to the true extrema, and the spin–orbit shift", "SiGe is an ordered crystal, which stands for the alloy with equal parts"], "caution": "Some of these results are doubtful; see the notes after them.", "electron_barrier_eV": 0.69, "hole_barrier_eV": 0.34, "hse06_band_gap_eV": 1.03, "interface_energy_J_per_m2": 0.59, "interface_energy_with_no_reservoir_J_per_m2": 1.06, "values_are": "means over the cells", "cells_without_a_result": 0, "barrier_standard_error_eV": 0.11, "barrier_standard_error_is": "from the difference between a cell's two interfaces", "chemical_potentials_against_the_elements_eV": {"Si": 0.01, "Ge": 0.01, "Ni": -0.25, "B": -0.25}, "cells": [{"contact_face": "(110)", "contact_strains_percent": [-0.3, -0.8], "area_angstrom2": 92.2, "formula": "B64Ge48Ni81Si54", "electron_barrier_eV": 0.62, "hole_barrier_eV": 0.41, "interface_energy_J_per_m2": 0.41, "rough_electron_barriers_at_the_semiconductors_upper_and_lower_faces_from_the_field_in_its_middle_eV": [0.43, 0.81], "k_mesh": [4, 2, 1], "largest_force_eV_per_angstrom": 0.046, "relaxation_settled": true, "thickest_mixed_layer_angstrom": 0.6, "contact_atoms": 145, "contact_atoms_over_3.6_angstrom_from_the_semiconductors": 83, "structure_from_the_learned_potential": {"lattice_angstrom": [[7.841, 0.0, 0.0], [0.0, 11.762, 0.0], [-1.824, -2.98, 36.177]], "species": ["Ni", "Ni", "Ni", "Ni", "Ni", "Ni", "Ni", "Ni", "B", "B", "B", "B", "B", "B", "B", "B", "B", "B", "B", "B", "B", "B", "B", "B", "Ni", "Ni", "Ni", "Ni", "Ni", "Ni", "Ni", "Ni", "Ni", "Ni", "Ni", "Ni", "Ni", "Ni", "Ni", "Ni", "Si", "Si", "Si", "Si", "Si", "Si", "Ni", "Ge", "Ge", "Ge", "Ge", "Ge", "Ge", "Si", "Si", "Si", "Si", "Si", "Si", "Ge", "Ge", "Ge", "Ge", "Ge", "Ge", "Si", "Si", "Si", "Si", "Si", "Si", "Ge", "Ge", "Ge", "Ge", "Ge", "Ge", "Si", "Si", "Si", "Si", "Si", "Si", "Ge", "Ge", "Ge", "Ge", "Ge", "Ge", "Si", "Si", "Si", "Si", "Si", "Si", "Ge", "Ge", "Ge", "Ge", "Ge", "Ge", "Si", "Si", "Si", "Si", "Si", "Si", "Ge", "Ge", "Ge", "Ge", "Ge", "Ge", "Si", "Si", "Si", "Si", "Si", "Si", "Ge", "Ge", "Ge", "Ge", "Ge", "Ge", "Si", "Si", "Si", "Si", "Si", "Si", "Ge", "Ge", "Ge", "Ge", "Ge", "Ge", "Si", "Si", "Si", "Si", "Si", "Si", "Ni", "Ni", "Ni", "Ni", "Ni", "Ni", "Ni", "Ni", "Ni", "Ni", "Ni", "Ni", "Ni", "Ni", "Ni", "Ni", "B", "B", "B", "B", "B", "B", "B", "B", "B", "B", "B", "B", "B", "B", "B", "B", "Ni", "Ni", "Ni", "Ni", "Ni", "Ni", "Ni", "Ni", "Ni", "Ni", "Ni", "Ni", "Ni", "Ni", "Ni", "Ni", "B", "B", "B", "B", "B", "B", "B", "B", "B", "B", "B", "B", "B", "B", "B", "B", "Ni", "Ni", "Ni", "Ni", "Ni", "Ni", "Ni", "Ni", "Ni", "Ni", "Ni", "Ni", "Ni", "Ni", "Ni", "Ni", "B", "B", "B", "B", "B", "B", "B", "B", "B", "B", "B", "B", "B", "B", "B", "B", "Ni", "Ni", "Ni", "Ni", "Ni", "Ni", "Ni", "Ni"], "cartesian_positions_angstrom": [[5.09, 1.525, -15.798], [5.087, 10.292, -15.785], [1.17, 1.54, -15.783], [1.167, 10.276, -15.768], [1.18, 4.456, -15.733], [5.096, 4.456, -15.734], [1.177, 7.357, -15.723], [5.092, 7.355, -15.722], [7.074, 1.52, -14.969], [3.138, 1.518, -14.963], [7.071, 10.295, -14.955], [7.075, 4.444, -14.941], [7.072, 7.369, -14.932], [3.134, 10.297, -14.95], [3.143, 4.444, -14.892], [3.141, 7.367, -14.881], [2.17, 0.029, -14.634], [6.095, 0.03, -14.636], [6.106, 2.93, -14.535], [6.102, 8.885, -14.517], [6.102, 5.902, -14.493], [2.186, 5.902, -14.475], [2.175, 2.947, -14.48], [2.171, 8.866, -14.461], [0.238, 0.03, -14.046], [4.161, 0.03, -14.043], [4.155, 2.954, -13.917], [4.151, 8.861, -13.901], [0.247, 2.989, -13.891], [0.243, 8.826, -13.871], [0.231, 5.906, -13.843], [4.17, 5.9, -13.803], [6.093, 1.362, -13.143], [2.169, 1.345, -13.126], [6.089, 10.475, -13.128], [6.098, 7.454, -13.101], [6.103, 4.344, -13.104], [2.166, 10.491, -13.11], [2.192, 4.383, -12.969], [2.191, 7.409, -12.964], [0.152, 11.761, -11.862], [4.057, 11.766, -11.857], [0.172, 7.739, -11.818], [0.176, 4.022, -11.82], [4.257, 3.883, -11.827], [4.253, 7.9, -11.823], [5.273, 5.894, -11.276], [2.88, 5.891, -11.144], [0.062, 1.99, -10.457], [0.058, 9.773, -10.454], [4.001, 1.957, -10.398], [3.997, 9.82, -10.391], [7.642, 5.881, -10.294], [5.598, 5.883, -9.073], [2.007, 1.958, -9.043], [2.003, 9.812, -9.04], [5.955, 1.956, -9.019], [5.953, 9.813, -9.015], [1.81, 5.884, -9.004], [5.847, 3.94, -7.663], [5.846, 7.825, -7.662], [1.961, 3.912, -7.643], [1.958, 7.855, -7.642], [2.0, 11.766, -7.638], [5.934, 11.765, -7.622], [3.955, 0.001, -6.245], [3.915, 3.918, -6.24], [3.914, 7.845, -6.24], [0.04, 0.002, -6.235], [-0.022, 3.931, -6.261], [-0.024, 7.833, -6.26], [3.921, 1.96, -4.852], [3.921, 5.881, -4.852], [3.921, 9.802, -4.852], [0.0, 1.96, -4.852], [0.0, 5.881, -4.852], [0.0, 9.802, -4.852], [5.881, 9.802, -3.465], [5.881, 1.96, -3.465], [5.881, 5.881, -3.465], [1.96, 9.802, -3.465], [1.96, 1.96, -3.465], [1.96, 5.881, -3.465], [5.881, 0.0, -2.079], [5.881, 3.921, -2.079], [5.881, 7.841, -2.079], [1.96, 0.0, -2.079], [1.96, 3.921, -2.079], [1.96, 7.841, -2.079], [0.0, 7.841, -0.693], [0.0, 0.0, -0.693], [0.0, 3.921, -0.693], [3.921, 7.841, -0.693], [3.921, 0.0, -0.693], [3.921, 3.921, -0.693], [0.0, 9.802, 0.693], [0.0, 1.96, 0.693], [0.0, 5.881, 0.693], [3.921, 9.802, 0.693], [3.921, 1.96, 0.693], [3.921, 5.881, 0.693], [1.96, 5.881, 2.079], [1.96, 9.802, 2.079], [1.96, 1.96, 2.079], [5.881, 5.881, 2.079], [5.881, 9.802, 2.079], [5.881, 1.96, 2.079], [1.96, 7.841, 3.465], [1.96, 0.0, 3.465], [1.96, 3.921, 3.465], [5.881, 7.841, 3.465], [5.881, 0.0, 3.465], [5.881, 3.921, 3.465], [3.921, 3.921, 4.852], [3.921, 7.841, 4.852], [3.921, 0.0, 4.852], [7.841, 3.921, 4.852], [7.841, 7.841, 4.852], [7.841, 0.0, 4.852], [3.919, 5.88, 6.318], [3.924, 9.805, 6.21], [3.924, 1.955, 6.21], [7.839, 5.88, 6.318], [7.844, 9.805, 6.21], [7.844, 1.955, 6.21], [1.964, 9.806, 7.58], [5.884, 9.806, 7.58], [5.884, 1.948, 7.581], [1.963, 1.948, 7.581], [1.957, 5.877, 7.773], [5.878, 5.876, 7.773], [1.955, 11.756, 8.936], [5.875, 11.756, 8.936], [5.872, 3.814, 9.056], [1.952, 3.814, 9.056], [1.953, 7.937, 9.056], [5.874, 7.937, 9.056], [7.846, 11.754, 10.385], [3.925, 11.755, 10.386], [7.842, 3.462, 10.477], [3.922, 3.462, 10.477], [0.003, 8.293, 10.475], [3.924, 8.29, 10.475], [5.895, 11.758, 11.502], [1.975, 11.756, 11.502], [5.898, 8.65, 11.572], [1.976, 3.096, 11.575], [1.978, 8.652, 11.572], [5.897, 3.095, 11.576], [5.958, 5.87, 11.744], [2.038, 5.87, 11.744], [7.846, 10.185, 12.138], [3.927, 10.186, 12.138], [0.005, 1.561, 12.142], [3.925, 1.562, 12.142], [0.032, 7.315, 12.491], [3.953, 7.315, 12.492], [0.03, 4.43, 12.496], [3.951, 4.43, 12.496], [5.908, 10.261, 12.927], [1.986, 1.486, 12.93], [1.987, 10.261, 12.928], [5.907, 1.486, 12.931], [2.023, 7.322, 13.119], [5.944, 7.322, 13.119], [5.941, 4.422, 13.123], [2.021, 4.422, 13.123], [4.937, 11.754, 13.311], [1.017, 11.754, 13.311], [4.972, 8.825, 13.44], [1.049, 2.919, 13.443], [1.051, 8.825, 13.44], [4.97, 2.919, 13.444], [1.046, 5.873, 13.509], [4.966, 5.872, 13.509], [6.954, 11.753, 14.098], [3.033, 11.754, 14.098], [6.955, 8.868, 14.23], [3.035, 8.868, 14.23], [6.953, 2.876, 14.234], [3.033, 2.876, 14.234], [6.96, 5.872, 14.33], [3.039, 5.872, 14.33], [4.996, 1.422, 14.945], [1.076, 1.422, 14.944], [4.999, 4.374, 15.031], [1.078, 4.374, 15.031], [5.001, 7.37, 15.027], [1.08, 7.37, 15.027], [4.998, 10.325, 14.94], [1.078, 10.325, 14.94], [3.07, 1.44, 15.753], [6.991, 1.44, 15.752], [3.057, 4.38, 15.817], [6.979, 4.38, 15.816], [3.059, 7.359, 15.814], [6.981, 7.359, 15.814], [3.071, 10.306, 15.748], [6.993, 10.306, 15.748], [2.139, 11.753, 16.116], [6.061, 11.753, 16.116], [2.133, 2.905, 16.16], [6.054, 2.905, 16.16], [2.131, 5.868, 16.202], [6.053, 5.869, 16.202], [2.135, 8.836, 16.156], [6.058, 8.836, 16.155], [0.218, 11.755, 16.906], [4.138, 11.754, 16.906], [0.212, 2.907, 16.934], [4.132, 2.907, 16.935], [0.209, 5.867, 16.954], [4.13, 5.867, 16.954], [0.215, 8.835, 16.922], [4.134, 8.835, 16.919], [6.091, 1.456, 17.716], [2.168, 1.457, 17.72], [6.086, 4.385, 17.743], [2.163, 4.385, 17.747], [6.088, 7.345, 17.738], [2.165, 7.342, 17.74], [6.093, 10.294, 17.711], [2.17, 10.296, 17.712], [4.165, 1.461, 18.498], [0.249, 1.462, 18.502], [4.158, 4.387, 18.514], [0.242, 4.386, 18.518], [4.161, 7.338, 18.494], [0.241, 7.336, 18.503], [4.168, 10.291, 18.478], [0.248, 10.293, 18.486], [3.233, 11.764, 18.862], [7.16, 11.765, 18.862], [3.225, 2.921, 18.889], [7.151, 2.921, 18.888], [3.226, 5.853, 18.885], [7.154, 5.852, 18.885], [3.239, 8.816, 18.854], [7.16, 8.816, 18.862], [1.303, 11.778, 19.674], [5.225, 11.774, 19.654], [1.3, 2.924, 19.689], [5.224, 2.924, 19.674], [1.298, 5.838, 19.694], [5.219, 5.843, 19.673], [1.295, 8.812, 19.649], [5.225, 8.812, 19.648]]}, "structure_relaxed_in_r2scan": {"lattice_angstrom": [[7.841, 0.0, 0.0], [0.0, 11.762, 0.0], [-1.862, -2.971, 36.19]], "species": ["Ni", "Ni", "Ni", "Ni", "Ni", "Ni", "Ni", "Ni", "B", "B", "B", "B", "B", "B", "B", "B", "B", "B", "B", "B", "B", "B", "B", "B", "Ni", "Ni", "Ni", "Ni", "Ni", "Ni", "Ni", "Ni", "Ni", "Ni", "Ni", "Ni", "Ni", "Ni", "Ni", "Ni", "Si", "Si", "Si", "Si", "Si", "Si", "Ni", "Ge", "Ge", "Ge", "Ge", "Ge", "Ge", "Si", "Si", "Si", "Si", "Si", "Si", "Ge", "Ge", "Ge", "Ge", "Ge", "Ge", "Si", "Si", "Si", "Si", "Si", "Si", "Ge", "Ge", "Ge", "Ge", "Ge", "Ge", "Si", "Si", "Si", "Si", "Si", "Si", "Ge", "Ge", "Ge", "Ge", "Ge", "Ge", "Si", "Si", "Si", "Si", "Si", "Si", "Ge", "Ge", "Ge", "Ge", "Ge", "Ge", "Si", "Si", "Si", "Si", "Si", "Si", "Ge", "Ge", "Ge", "Ge", "Ge", "Ge", "Si", "Si", "Si", "Si", "Si", "Si", "Ge", "Ge", "Ge", "Ge", "Ge", "Ge", "Si", "Si", "Si", "Si", "Si", "Si", "Ge", "Ge", "Ge", "Ge", "Ge", "Ge", "Si", "Si", "Si", "Si", "Si", "Si", "Ni", "Ni", "Ni", "Ni", "Ni", "Ni", "Ni", "Ni", "Ni", "Ni", "Ni", "Ni", "Ni", "Ni", "Ni", "Ni", "B", "B", "B", "B", "B", "B", "B", "B", "B", "B", "B", "B", "B", "B", "B", "B", "Ni", "Ni", "Ni", "Ni", "Ni", "Ni", "Ni", "Ni", "Ni", "Ni", "Ni", "Ni", "Ni", "Ni", "Ni", "Ni", "B", "B", "B", "B", "B", "B", "B", "B", "B", "B", "B", "B", "B", "B", "B", "B", "Ni", "Ni", "Ni", "Ni", "Ni", "Ni", "Ni", "Ni", "Ni", "Ni", "Ni", "Ni", "Ni", "Ni", "Ni", "Ni", "B", "B", "B", "B", "B", "B", "B", "B", "B", "B", "B", "B", "B", "B", "B", "B", "Ni", "Ni", "Ni", "Ni", "Ni", "Ni", "Ni", "Ni"], "cartesian_positions_angstrom": [[5.099, 1.526, -15.788], [5.094, 10.277, -15.779], [1.177, 1.54, -15.772], [1.172, 10.263, -15.763], [1.194, 4.451, -15.726], [5.109, 4.458, -15.718], [1.19, 7.352, -15.72], [5.106, 7.346, -15.711], [7.077, 1.516, -14.967], [3.145, 1.515, -14.966], [7.073, 10.29, -14.958], [7.091, 4.428, -14.93], [7.088, 7.373, -14.924], [3.141, 10.291, -14.956], [3.165, 4.436, -14.881], [3.163, 7.365, -14.874], [2.165, 0.022, -14.651], [6.091, 0.023, -14.653], [6.116, 2.93, -14.521], [6.114, 8.875, -14.505], [6.117, 5.899, -14.51], [2.214, 5.899, -14.498], [2.19, 2.946, -14.476], [2.188, 8.859, -14.46], [0.23, 0.024, -14.052], [4.149, 0.024, -14.063], [4.166, 2.939, -13.908], [4.162, 8.863, -13.896], [0.251, 2.97, -13.893], [0.248, 8.831, -13.882], [0.244, 5.899, -13.862], [4.175, 5.897, -13.789], [6.078, 1.333, -13.143], [2.169, 1.33, -13.134], [6.076, 10.487, -13.131], [6.105, 7.417, -13.101], [6.109, 4.375, -13.103], [2.164, 10.491, -13.12], [2.197, 4.384, -12.972], [2.194, 7.405, -12.971], [0.148, 11.76, -11.86], [4.075, 11.766, -11.866], [0.189, 7.776, -11.812], [0.194, 3.99, -11.814], [4.256, 3.877, -11.816], [4.252, 7.898, -11.813], [5.26, 5.889, -11.255], [2.884, 5.888, -11.143], [0.049, 1.978, -10.443], [0.046, 9.783, -10.439], [3.983, 1.947, -10.403], [3.981, 9.824, -10.399], [7.635, 5.88, -10.364], [5.613, 5.882, -9.057], [1.999, 1.948, -9.03], [1.997, 9.819, -9.027], [5.937, 1.947, -9.008], [5.935, 9.819, -9.006], [1.782, 5.884, -8.996], [5.841, 3.932, -7.658], [5.841, 7.832, -7.657], [1.951, 3.906, -7.645], [1.951, 7.86, -7.644], [1.995, 11.765, -7.626], [5.928, 11.764, -7.613], [3.951, 0.001, -6.238], [3.908, 3.919, -6.238], [3.907, 7.844, -6.238], [0.035, 0.001, -6.23], [-0.023, 3.931, -6.257], [-0.023, 7.832, -6.256], [3.921, 1.96, -4.852], [3.921, 5.881, -4.852], [3.921, 9.802, -4.852], [0.0, 1.96, -4.852], [0.0, 5.881, -4.852], [0.0, 9.802, -4.852], [5.881, 9.802, -3.465], [5.881, 1.96, -3.465], [5.881, 5.881, -3.465], [1.96, 9.802, -3.465], [1.96, 1.96, -3.465], [1.96, 5.881, -3.465], [5.881, 0.0, -2.079], [5.881, 3.921, -2.079], [5.881, 7.841, -2.079], [1.96, 0.0, -2.079], [1.96, 3.921, -2.079], [1.96, 7.841, -2.079], [0.0, 7.841, -0.693], [0.0, 0.0, -0.693], [0.0, 3.921, -0.693], [3.921, 7.841, -0.693], [3.921, 0.0, -0.693], [3.921, 3.921, -0.693], [0.0, 9.802, 0.693], [0.0, 1.96, 0.693], [0.0, 5.881, 0.693], [3.921, 9.802, 0.693], [3.921, 1.96, 0.693], [3.921, 5.881, 0.693], [1.96, 5.881, 2.079], [1.96, 9.802, 2.079], [1.96, 1.96, 2.079], [5.881, 5.881, 2.079], [5.881, 9.802, 2.079], [5.881, 1.96, 2.079], [1.96, 7.841, 3.465], [1.96, 0.0, 3.465], [1.96, 3.921, 3.465], [5.881, 7.841, 3.465], [5.881, 0.0, 3.465], [5.881, 3.921, 3.465], [3.921, 3.921, 4.852], [3.921, 7.841, 4.852], [3.921, 0.0, 4.852], [7.841, 3.921, 4.852], [7.841, 7.841, 4.852], [7.841, 0.0, 4.852], [3.916, 5.88, 6.322], [3.93, 9.806, 6.207], [3.93, 1.955, 6.207], [7.837, 5.88, 6.322], [7.85, 9.806, 6.207], [7.85, 1.955, 6.207], [1.972, 9.807, 7.566], [5.893, 9.807, 7.566], [5.893, 1.95, 7.567], [1.972, 1.949, 7.566], [1.954, 5.878, 7.776], [5.875, 5.879, 7.774], [1.965, 11.758, 8.928], [5.885, 11.759, 8.928], [5.872, 3.806, 9.063], [1.952, 3.804, 9.063], [1.954, 7.952, 9.062], [5.875, 7.95, 9.061], [7.855, 11.757, 10.366], [3.935, 11.758, 10.367], [7.857, 3.388, 10.468], [3.936, 3.391, 10.467], [0.017, 8.358, 10.468], [3.939, 8.358, 10.468], [5.905, 11.758, 11.498], [1.984, 11.754, 11.497], [5.913, 8.626, 11.57], [1.989, 3.115, 11.568], [1.992, 8.63, 11.566], [5.91, 3.114, 11.567], [5.97, 5.87, 11.746], [2.05, 5.87, 11.745], [7.852, 10.192, 12.13], [3.934, 10.192, 12.134], [0.011, 1.555, 12.133], [3.931, 1.558, 12.134], [0.044, 7.301, 12.48], [3.965, 7.3, 12.48], [0.041, 4.44, 12.483], [3.962, 4.44, 12.482], [5.907, 10.263, 12.933], [1.987, 1.482, 12.936], [1.988, 10.262, 12.934], [5.907, 1.484, 12.937], [2.034, 7.324, 13.122], [5.955, 7.323, 13.126], [5.953, 4.418, 13.126], [2.032, 4.42, 13.126], [4.946, 11.754, 13.316], [1.026, 11.753, 13.315], [4.978, 8.824, 13.428], [1.056, 2.919, 13.432], [1.057, 8.825, 13.428], [4.975, 2.92, 13.432], [1.05, 5.871, 13.511], [4.972, 5.87, 13.513], [6.97, 11.752, 14.089], [3.05, 11.752, 14.09], [6.964, 8.867, 14.221], [3.046, 8.864, 14.225], [6.962, 2.876, 14.224], [3.042, 2.878, 14.225], [6.97, 5.872, 14.328], [3.048, 5.874, 14.326], [4.99, 1.427, 14.96], [1.07, 1.427, 14.958], [4.98, 4.371, 15.04], [1.06, 4.369, 15.036], [4.984, 7.365, 15.034], [1.062, 7.37, 15.03], [4.993, 10.32, 14.954], [1.071, 10.317, 14.953], [3.07, 1.433, 15.762], [6.991, 1.434, 15.762], [3.052, 4.38, 15.82], [6.973, 4.378, 15.82], [3.052, 7.362, 15.821], [6.974, 7.363, 15.819], [3.07, 10.31, 15.762], [6.992, 10.309, 15.76], [2.144, 11.752, 16.125], [6.064, 11.754, 16.125], [2.136, 2.9, 16.161], [6.057, 2.9, 16.162], [2.131, 5.871, 16.205], [6.051, 5.869, 16.206], [2.136, 8.843, 16.16], [6.059, 8.842, 16.157], [0.222, 11.755, 16.916], [4.147, 11.755, 16.92], [0.217, 2.903, 16.93], [4.135, 2.903, 16.929], [0.209, 5.869, 16.94], [4.134, 5.87, 16.946], [0.219, 8.84, 16.921], [4.137, 8.84, 16.916], [6.079, 1.461, 17.741], [2.155, 1.456, 17.735], [6.069, 4.381, 17.757], [2.145, 4.385, 17.752], [6.071, 7.348, 17.752], [2.149, 7.342, 17.757], [6.08, 10.295, 17.736], [2.159, 10.301, 17.74], [4.154, 1.469, 18.515], [0.238, 1.466, 18.514], [4.144, 4.385, 18.522], [0.229, 4.388, 18.521], [4.149, 7.338, 18.503], [0.228, 7.336, 18.511], [4.158, 10.295, 18.494], [0.238, 10.297, 18.502], [3.228, 11.772, 18.876], [7.156, 11.768, 18.875], [3.218, 2.926, 18.894], [7.146, 2.926, 18.898], [3.218, 5.852, 18.888], [7.146, 5.854, 18.885], [3.233, 8.818, 18.866], [7.155, 8.818, 18.872], [1.304, 11.784, 19.689], [5.222, 11.776, 19.667], [1.288, 2.927, 19.684], [5.216, 2.927, 19.691], [1.292, 5.838, 19.703], [5.212, 5.848, 19.681], [1.299, 8.815, 19.654], [5.227, 8.816, 19.655]]}}, {"contact_face": "(010)", "contact_strains_percent": [0.2, -1.4], "area_angstrom2": 76.9, "formula": "B54Ge40Ni75Si44", "electron_barrier_eV": 0.76, "hole_barrier_eV": 0.27, "interface_energy_J_per_m2": 0.76, "rough_electron_barriers_at_the_semiconductors_upper_and_lower_faces_from_the_field_in_its_middle_eV": [0.66, 0.86], "k_mesh": [4, 4, 1], "largest_force_eV_per_angstrom": 0.082, "relaxation_settled": true, "thickest_mixed_layer_angstrom": 2.3, "contact_atoms": 129, "contact_atoms_over_3.6_angstrom_from_the_semiconductors": 73, "structure_from_the_learned_potential": {"lattice_angstrom": [[3.921, 7.841, 0.0], [-7.841, 3.921, 0.0], [3.065, -1.089, 36.501]], "species": ["B", "B", "B", "B", "B", "B", "B", "B", "B", "B", "B", "B", "B", "B", "B", "B", "B", "Ni", "Ni", "Ni", "Ni", "Ni", "Ni", "Ni", "Ni", "Ni", "B", "Ni", "Ge", "Ni", "Ni", "Ni", "Ni", "Ni", "Ni", "Si", "Ge", "Ni", "Ge", "Si", "Ni", "Ge", "Si", "Ge", "Ni", "Ni", "Si", "Si", "Si", "Si", "Si", "Ge", "Ge", "Ge", "Ge", "Ge", "Si", "Si", "Si", "Si", "Si", "Ge", "Ge", "Ge", "Ge", "Ge", "Si", "Si", "Si", "Si", "Si", "Ge", "Ge", "Ge", "Ge", "Ge", "Si", "Si", "Si", "Si", "Si", "Ge", "Ge", "Ge", "Ge", "Ge", "Si", "Si", "Si", "Si", "Si", "Ge", "Ge", "Ge", "Ge", "Ge", "Si", "Si", "Si", "Si", "Si", "Ge", "Ge", "Ge", "Ge", "Ge", "Si", "Si", "Si", "Si", "Si", "Ge", "Ge", "Ge", "Ge", "Ge", "Ni", "Si", "Ni", "Si", "Si", "Si", "Si", "B", "Ni", "Si", "Ni", "Ni", "Ni", "Ni", "Ni", "Ni", "Ni", "Ni", "Ni", "Ni", "Ni", "Ni", "Ni", "Ni", "Ni", "Ni", "B", "B", "B", "B", "B", "B", "B", "B", "B", "B", "B", "B", "B", "B", "B", "B", "B", "Ni", "Ni", "Ni", "Ni", "Ni", "Ni", "Ni", "Ni", "Ni", "Ni", "Ni", "Ni", "Ni", "Ni", "Ni", "Ni", "Ni", "Ni", "B", "B", "B", "B", "B", "B", "B", "B", "B", "B", "B", "B", "B", "B", "B", "B", "B", "B", "Ni", "Ni", "Ni", "Ni", "Ni", "Ni", "Ni", "Ni", "Ni", "Ni", "Ni", "Ni", "Ni", "Ni", "Ni", "Ni", "Ni", "Ni"], "cartesian_positions_angstrom": [[-3.278, 7.446, -15.488], [-0.734, 6.156, -15.479], [1.944, 4.855, -15.451], [-2.001, 10.042, -15.397], [-4.602, 4.85, -15.389], [0.617, 2.197, -15.379], [-2.003, 3.596, -15.377], [0.615, 8.772, -15.368], [3.2, 7.451, -15.342], [0.599, 5.475, -14.492], [-0.695, 2.872, -14.428], [-4.577, 8.139, -14.418], [-0.717, 9.336, -14.369], [-3.323, 10.675, -14.345], [-5.916, 5.479, -14.332], [-3.274, 4.313, -14.336], [1.887, 8.158, -14.269], [-3.987, 6.254, -13.986], [-2.717, 8.687, -13.976], [-0.031, 7.34, -13.951], [1.406, 3.588, -13.869], [-5.213, 3.504, -13.839], [-0.034, 0.842, -13.817], [-1.282, 4.961, -13.841], [-2.696, 2.398, -13.804], [2.467, 6.141, -13.774], [0.564, 5.339, -12.774], [-0.475, 2.874, -12.498], [-2.077, 6.872, -12.437], [-0.916, 9.026, -12.404], [-3.225, 10.543, -12.329], [-5.843, 5.533, -12.266], [1.618, 8.426, -12.247], [-3.295, 4.729, -12.207], [-4.295, 7.883, -12.042], [1.32, 3.774, -11.412], [-5.036, 3.336, -11.404], [1.838, 5.951, -11.298], [-0.177, 0.617, -11.301], [-2.251, 2.933, -11.239], [-0.825, 5.104, -11.192], [0.039, 7.326, -10.711], [-4.084, 6.186, -10.454], [-3.753, 9.407, -10.32], [0.084, 9.563, -10.233], [-0.084, 2.555, -10.107], [-2.005, 5.831, -9.251], [-6.021, 5.922, -9.08], [2.035, 5.901, -9.028], [-1.742, 9.719, -8.971], [-1.994, 1.986, -8.931], [-5.894, 3.922, -7.677], [1.935, 3.936, -7.639], [-1.923, 7.73, -7.653], [-1.988, 3.986, -7.64], [1.992, 7.826, -7.608], [0.012, 7.818, -6.243], [-3.946, 3.938, -6.253], [-3.909, 7.831, -6.266], [0.026, -0.003, -6.238], [-0.021, 3.942, -6.25], [-3.921, 1.96, -4.852], [-3.921, 5.881, -4.852], [-3.921, 9.802, -4.852], [0.0, 1.96, -4.852], [0.0, 5.881, -4.852], [1.96, 5.881, -3.465], [-1.96, 1.96, -3.465], [-1.96, 5.881, -3.465], [-1.96, 9.802, -3.465], [-5.881, 5.881, -3.465], [1.96, 7.841, -2.079], [-1.96, 3.921, -2.079], [-1.96, 7.841, -2.079], [-5.881, 3.921, -2.079], [1.96, 3.921, -2.079], [-3.921, 7.841, -0.693], [0.0, 0.0, -0.693], [0.0, 3.921, -0.693], [0.0, 7.841, -0.693], [-3.921, 3.921, -0.693], [-3.921, 9.802, 0.693], [0.0, 1.96, 0.693], [0.0, 5.881, 0.693], [-3.921, 1.96, 0.693], [-3.921, 5.881, 0.693], [-1.96, 5.881, 2.079], [-1.96, 9.802, 2.079], [-5.881, 5.881, 2.079], [1.96, 5.881, 2.079], [-1.96, 1.96, 2.079], [-1.96, 7.841, 3.465], [-5.881, 3.921, 3.465], [1.96, 3.921, 3.465], [1.96, 7.841, 3.465], [-1.96, 3.921, 3.465], [0.0, 3.921, 4.852], [0.0, 7.841, 4.852], [-3.921, 3.921, 4.852], [-3.921, 7.841, 4.852], [0.0, 0.0, 4.852], [-0.012, 5.9, 6.292], [-3.908, 1.942, 6.266], [-3.876, 5.886, 6.188], [-3.953, 9.82, 6.247], [-0.04, 1.927, 6.248], [-5.84, 5.863, 7.497], [-1.992, 9.735, 7.62], [1.959, 5.959, 7.701], [-2.009, 5.891, 7.695], [-1.964, 1.973, 7.742], [-5.443, 3.9, 8.776], [1.819, 3.88, 8.862], [-2.051, 7.84, 9.119], [-1.703, 3.959, 9.125], [1.644, 7.89, 9.234], [0.222, 4.032, 10.483], [-3.762, 3.168, 10.601], [-0.367, 7.981, 10.622], [-4.703, 7.235, 10.784], [-3.552, 9.552, 10.861], [-0.669, 1.978, 10.909], [-6.29, 4.161, 10.922], [1.274, 7.132, 11.307], [3.254, 7.586, 11.528], [-0.546, 5.924, 11.552], [-2.613, 7.589, 11.621], [-1.874, 3.881, 11.664], [2.093, 5.271, 11.697], [-4.212, 5.171, 11.745], [-1.502, 9.993, 11.758], [1.222, 9.188, 11.782], [-6.502, 6.262, 11.794], [0.33, 4.384, 13.223], [-3.575, 9.615, 13.235], [-4.735, 7.152, 13.233], [-0.809, 1.827, 13.266], [-6.15, 4.291, 13.263], [-3.591, 3.153, 13.273], [-0.788, 8.193, 13.287], [-2.122, 5.758, 13.292], [1.624, 7.064, 13.32], [-2.768, 7.674, 13.725], [3.629, 7.654, 13.74], [-1.582, 3.777, 13.752], [-4.151, 5.112, 13.755], [2.27, 5.102, 13.75], [-1.572, 10.205, 13.769], [1.105, 2.46, 13.781], [1.073, 9.012, 13.802], [-5.452, 5.734, 14.772], [-0.25, 9.618, 14.791], [-2.89, 10.901, 14.782], [-4.159, 8.352, 14.78], [0.966, 5.734, 14.787], [-0.248, 3.122, 14.789], [-2.857, 4.428, 14.793], [2.38, 8.349, 14.803], [-1.468, 6.988, 14.807], [-4.833, 3.759, 15.36], [-2.202, 2.463, 15.348], [0.426, 1.127, 15.351], [-2.199, 8.961, 15.347], [0.409, 7.642, 15.397], [3.002, 6.369, 15.353], [-3.49, 6.384, 15.343], [-0.885, 5.072, 15.377], [1.707, 3.774, 15.339], [-2.871, 4.402, 16.877], [-0.243, 3.086, 16.875], [-5.471, 5.716, 16.869], [-0.244, 9.644, 16.877], [2.384, 8.342, 16.882], [-2.863, 10.939, 16.871], [-1.555, 7.019, 16.873], [1.062, 5.704, 16.872], [-4.165, 8.33, 16.856], [-4.826, 3.75, 17.436], [-2.203, 2.448, 17.441], [0.413, 1.139, 17.44], [-2.201, 8.988, 17.435], [0.415, 7.682, 17.439], [3.024, 6.374, 17.435], [-3.516, 6.361, 17.429], [-0.904, 5.047, 17.436], [1.712, 3.745, 17.43], [-3.512, 3.095, 18.459], [-0.896, 1.795, 18.468], [-6.128, 4.405, 18.455], [-0.897, 8.338, 18.44], [1.719, 7.022, 18.441], [-3.506, 9.641, 18.439], [-2.215, 5.703, 18.439], [0.407, 4.401, 18.442], [-4.82, 7.01, 18.432], [-1.54, 10.304, 19.021], [1.068, 8.987, 19.017], [3.685, 7.685, 19.021], [-2.855, 7.674, 18.991], [-0.255, 6.371, 18.989], [2.381, 5.051, 18.984], [-4.179, 5.03, 19.016], [-1.554, 3.739, 19.018], [1.058, 2.435, 19.02], [-3.499, 3.079, 20.569], [-0.896, 1.794, 20.558], [-6.147, 4.383, 20.569], [-0.911, 8.362, 20.518], [1.705, 6.972, 20.493], [-3.481, 9.656, 20.51], [-2.228, 5.699, 20.492], [0.438, 4.444, 20.506], [-4.823, 6.994, 20.509]]}, "structure_relaxed_in_r2scan": {"lattice_angstrom": [[3.921, 7.841, 0.0], [-7.841, 3.921, 0.0], [3.054, -1.086, 36.519]], "species": ["B", "B", "B", "B", "B", "B", "B", "B", "B", "B", "B", "B", "B", "B", "B", "B", "B", "Ni", "Ni", "Ni", "Ni", "Ni", "Ni", "Ni", "Ni", "Ni", "B", "Ni", "Ge", "Ni", "Ni", "Ni", "Ni", "Ni", "Ni", "Si", "Ge", "Ni", "Ge", "Si", "Ni", "Ge", "Si", "Ge", "Ni", "Ni", "Si", "Si", "Si", "Si", "Si", "Ge", "Ge", "Ge", "Ge", "Ge", "Si", "Si", "Si", "Si", "Si", "Ge", "Ge", "Ge", "Ge", "Ge", "Si", "Si", "Si", "Si", "Si", "Ge", "Ge", "Ge", "Ge", "Ge", "Si", "Si", "Si", "Si", "Si", "Ge", "Ge", "Ge", "Ge", "Ge", "Si", "Si", "Si", "Si", "Si", "Ge", "Ge", "Ge", "Ge", "Ge", "Si", "Si", "Si", "Si", "Si", "Ge", "Ge", "Ge", "Ge", "Ge", "Si", "Si", "Si", "Si", "Si", "Ge", "Ge", "Ge", "Ge", "Ge", "Ni", "Si", "Ni", "Si", "Si", "Si", "Si", "B", "Ni", "Si", "Ni", "Ni", "Ni", "Ni", "Ni", "Ni", "Ni", "Ni", "Ni", "Ni", "Ni", "Ni", "Ni", "Ni", "Ni", "Ni", "B", "B", "B", "B", "B", "B", "B", "B", "B", "B", "B", "B", "B", "B", "B", "B", "B", "Ni", "Ni", "Ni", "Ni", "Ni", "Ni", "Ni", "Ni", "Ni", "Ni", "Ni", "Ni", "Ni", "Ni", "Ni", "Ni", "Ni", "Ni", "B", "B", "B", "B", "B", "B", "B", "B", "B", "B", "B", "B", "B", "B", "B", "B", "B", "B", "Ni", "Ni", "Ni", "Ni", "Ni", "Ni", "Ni", "Ni", "Ni", "Ni", "Ni", "Ni", "Ni", "Ni", "Ni", "Ni", "Ni", "Ni"], "cartesian_positions_angstrom": [[-3.256, 7.457, -15.449], [-0.698, 6.152, -15.453], [1.967, 4.857, -15.41], [-1.982, 10.055, -15.379], [-4.582, 4.854, -15.373], [0.649, 2.213, -15.359], [-1.976, 3.601, -15.37], [0.644, 8.766, -15.369], [3.23, 7.468, -15.34], [0.624, 5.463, -14.452], [-0.672, 2.891, -14.437], [-4.55, 8.141, -14.376], [-0.692, 9.327, -14.375], [-3.304, 10.701, -14.337], [-5.879, 5.49, -14.307], [-3.252, 4.295, -14.328], [1.911, 8.154, -14.286], [-3.928, 6.242, -13.95], [-2.686, 8.713, -13.944], [0.006, 7.333, -13.935], [1.431, 3.579, -13.826], [-5.191, 3.51, -13.839], [-0.028, 0.893, -13.808], [-1.31, 5.006, -13.832], [-2.669, 2.373, -13.808], [2.529, 6.161, -13.768], [0.523, 5.307, -12.749], [-0.503, 2.962, -12.501], [-2.055, 6.887, -12.388], [-0.834, 9.028, -12.432], [-3.228, 10.638, -12.306], [-5.783, 5.521, -12.22], [1.641, 8.4, -12.244], [-3.267, 4.641, -12.196], [-4.294, 7.887, -12.031], [1.324, 3.755, -11.388], [-5.035, 3.296, -11.405], [1.829, 5.936, -11.299], [-0.175, 0.712, -11.286], [-2.245, 2.845, -11.213], [-0.822, 5.068, -11.117], [0.03, 7.295, -10.681], [-4.075, 6.178, -10.47], [-3.759, 9.464, -10.345], [0.065, 9.522, -10.211], [-0.115, 2.622, -10.066], [-2.033, 5.81, -9.232], [-6.02, 5.93, -9.087], [2.067, 5.909, -9.013], [-1.752, 9.735, -8.936], [-2.031, 1.974, -8.91], [-5.902, 3.941, -7.672], [1.936, 3.949, -7.634], [-1.938, 7.73, -7.654], [-1.99, 3.98, -7.618], [1.977, 7.833, -7.589], [0.001, 7.817, -6.234], [-3.955, 3.936, -6.242], [-3.908, 7.83, -6.256], [0.02, -0.005, -6.229], [-0.021, 3.939, -6.242], [-3.921, 1.96, -4.852], [-3.921, 5.881, -4.852], [-3.921, 9.802, -4.852], [0.0, 1.96, -4.852], [0.0, 5.881, -4.852], [1.96, 5.881, -3.465], [-1.96, 1.96, -3.465], [-1.96, 5.881, -3.465], [-1.96, 9.802, -3.465], [-5.881, 5.881, -3.465], [1.96, 7.841, -2.079], [-1.96, 3.921, -2.079], [-1.96, 7.841, -2.079], [-5.881, 3.921, -2.079], [1.96, 3.921, -2.079], [-3.921, 7.841, -0.693], [0.0, 0.0, -0.693], [0.0, 3.921, -0.693], [0.0, 7.841, -0.693], [-3.921, 3.921, -0.693], [-3.921, 9.802, 0.693], [0.0, 1.96, 0.693], [0.0, 5.881, 0.693], [-3.921, 1.96, 0.693], [-3.921, 5.881, 0.693], [-1.96, 5.881, 2.079], [-1.96, 9.802, 2.079], [-5.881, 5.881, 2.079], [1.96, 5.881, 2.079], [-1.96, 1.96, 2.079], [-1.96, 7.841, 3.465], [-5.881, 3.921, 3.465], [1.96, 3.921, 3.465], [1.96, 7.841, 3.465], [-1.96, 3.921, 3.465], [0.0, 3.921, 4.852], [0.0, 7.841, 4.852], [-3.921, 3.921, 4.852], [-3.921, 7.841, 4.852], [0.0, 0.0, 4.852], [-0.039, 5.889, 6.262], [-3.93, 1.955, 6.258], [-3.893, 5.883, 6.186], [-3.955, 9.828, 6.246], [-0.042, 1.926, 6.244], [-5.844, 5.855, 7.511], [-2.005, 9.764, 7.641], [1.924, 5.944, 7.65], [-2.025, 5.866, 7.677], [-1.983, 1.956, 7.707], [-5.431, 3.92, 8.851], [1.808, 3.888, 8.838], [-2.041, 7.816, 9.07], [-1.677, 3.928, 9.102], [1.54, 7.86, 9.107], [0.216, 4.016, 10.466], [-3.765, 3.106, 10.629], [-0.364, 8.001, 10.551], [-4.702, 7.235, 10.762], [-3.587, 9.62, 10.938], [-0.625, 1.941, 10.95], [-6.466, 4.138, 10.934], [1.115, 7.048, 11.407], [2.979, 7.548, 10.989], [-0.676, 5.921, 11.464], [-2.627, 7.609, 11.572], [-1.875, 3.857, 11.623], [2.104, 5.258, 11.707], [-4.204, 5.15, 11.717], [-1.529, 10.022, 11.781], [1.242, 9.131, 11.784], [-6.475, 6.265, 11.808], [0.33, 4.366, 13.198], [-3.533, 9.626, 13.282], [-4.705, 7.157, 13.22], [-0.8, 1.794, 13.285], [-6.112, 4.284, 13.275], [-3.565, 3.127, 13.254], [-0.722, 8.154, 13.239], [-2.115, 5.757, 13.267], [1.788, 7.099, 13.314], [-2.741, 7.689, 13.725], [3.697, 7.674, 13.867], [-1.567, 3.778, 13.743], [-4.133, 5.109, 13.745], [2.297, 5.107, 13.751], [-1.545, 10.196, 13.788], [1.124, 2.46, 13.782], [1.106, 9.008, 13.801], [-5.423, 5.745, 14.763], [-0.227, 9.6, 14.786], [-2.84, 10.899, 14.818], [-4.14, 8.348, 14.779], [0.994, 5.745, 14.76], [-0.237, 3.13, 14.787], [-2.836, 4.429, 14.78], [2.405, 8.359, 14.84], [-1.447, 6.991, 14.784], [-4.8, 3.767, 15.375], [-2.194, 2.476, 15.37], [0.464, 1.153, 15.393], [-2.167, 8.947, 15.37], [0.432, 7.643, 15.397], [3.013, 6.364, 15.396], [-3.467, 6.388, 15.342], [-0.864, 5.09, 15.377], [1.711, 3.782, 15.344], [-2.85, 4.417, 16.877], [-0.227, 3.104, 16.88], [-5.436, 5.729, 16.87], [-0.226, 9.641, 16.882], [2.396, 8.349, 16.897], [-2.837, 10.942, 16.885], [-1.536, 7.02, 16.877], [1.075, 5.71, 16.877], [-4.152, 8.325, 16.859], [-4.802, 3.76, 17.454], [-2.187, 2.458, 17.461], [0.435, 1.149, 17.467], [-2.183, 8.987, 17.459], [0.429, 7.678, 17.453], [3.042, 6.375, 17.461], [-3.494, 6.372, 17.444], [-0.884, 5.059, 17.446], [1.728, 3.754, 17.445], [-3.494, 3.104, 18.474], [-0.879, 1.805, 18.484], [-6.104, 4.413, 18.467], [-0.878, 8.34, 18.46], [1.731, 7.024, 18.466], [-3.485, 9.641, 18.459], [-2.195, 5.711, 18.457], [0.422, 4.413, 18.463], [-4.802, 7.019, 18.446], [-1.521, 10.308, 19.051], [1.078, 8.992, 19.045], [3.694, 7.685, 19.045], [-2.834, 7.678, 19.032], [-0.239, 6.376, 19.031], [2.388, 5.063, 19.017], [-4.151, 5.042, 19.044], [-1.536, 3.752, 19.053], [1.071, 2.45, 19.043], [-3.49, 3.098, 20.577], [-0.878, 1.793, 20.572], [-6.123, 4.392, 20.561], [-0.892, 8.358, 20.543], [1.715, 6.983, 20.526], [-3.472, 9.654, 20.523], [-2.209, 5.716, 20.532], [0.451, 4.452, 20.533], [-4.801, 7.009, 20.515]]}}], "notes_on_the_results": {"notes": ["in 1 of its 2 cells the two crystals have mixed, so the interface isn't abrupt: the barrier there is that of the mixed layer found, and not of the contact's own crystal and face, and the interface energy includes the heat of that reaction, as far as this thin cell and short search let it go", "the search could add or remove atoms at the chemical potentials given, as if from a reservoir, and the interface energy includes what that gained; had the two crystals been their only source, with pure elements left over, the same cells would give 1.06 J/m², or less if those elements reacted in turn"]}, "run_times": ["structure search with the learned potential PET-MAD, 8 runs (133 to 247 atoms): 897 to 1,776 s each on 16 vCPUs (AMD EPYC).", "r²SCAN relaxation in our DFT code, 2 runs (213 to 247 atoms): 270 to 290 s each on 16 vCPUs (AMD EPYC).", "r²SCAN single point in our DFT code (247 atoms): 622 s on 60 vCPUs (Intel Xeon).", "r²SCAN single point in our DFT code (213 atoms): 238 s on 60 vCPUs (AMD EPYC)."]}